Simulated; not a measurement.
{"formula": "Li2AlRhO4", "space_group": "C2/m", "property": "refractive index and optical absorption", "method": {"name": "r²SCAN by independent particles, moved to HSE06's gap, without excitons, local fields, phonons or spin–orbit coupling", "program": "dft", "known_error": "In our tests on 54 crystals with direct gaps over 1.2 eV, it missed the refractive index measured below the gap by 3% on average, while Abbe numbers were about a quarter too high, and absorption near the edge was often only half the measured."}, "notes": ["If this gap lies between the filled and the empty d levels of Rh, excitations within that shell can absorb light far below it.", "The onsets share the error of HSE06's gap. In our tests on 13 compounds of Ru, Rh or Os without moments, to which it gave under 2.3 eV, HSE06's gap was always wider than the measured one, by 0.35 eV on average.", "Coordinates of k are in the reciprocal axes of the conventional cell.", "The remaining notes are on the crystal's structure and ground state.", "In our tests on compounds of Rh, Ir, Pd, Pt or Au with oxygen or a halogen, the gap in r²SCAN was typically 30 to 50% narrower than HSE06's, which may itself be too wide."], "values": {"refractive_index_at_long_wavelengths": 2.04, "electronic_permittivity": 4.15, "refractive_index_at_589_nm": 2.09, "refractive_index_at_589_nm_by_polarisation": {"nearly perpendicular to the bc plane": 1.96, "along b": 2.12, "at 7° from c": 2.18}, "birefringence_at_long_wavelengths": 0.193, "birefringence_at_589_nm": 0.218, "abbe_number": 27, "onset_of_direct_absorption_at_1_per_μm_eV": 4.0, "onset_above_band_gap_eV": 0.32, "onset_of_direct_absorption_at_10_per_μm_eV": 4.18, "direct_absorption_at_589_nm_per_μm": 0, "efficiency_of_an_ideal_solar_cell_0.5_μm_thick_by_direct_absorption_percent": 0.1}, "structure": {"cell": {"a": 9.635, "b": 2.89, "c": 5.089, "beta": 100.28}, "sites": [["Li", "4i", 0.2454, 0, 0.7524], ["Al", "2a", 0, 0, 0], ["Rh", "2d", 0, 0.5, 0.5], ["O", "4i", 0.1134, 0, 0.3474], ["O", "4i", 0.3906, 0, 0.1138]], "relaxed_in": "r²SCAN", "starting_structure": "a calculated one, made by putting other elements into a structure from the Materials Project or the Crystallography Open Database and relaxing it with the learned potential PET-OMat"}, "ground_state": {"method": "r²SCAN", "program": "dft", "energy_above_hull_meV_per_atom": 7, "magnetic_order": "none"}, "notes_on_the_results": {"notes": ["Every transition is moved up by 1.59 eV, which makes the least direct gap 3.76 eV, as in HSE06. The band gap in HSE06 is 3.68 eV, and without phonons nothing is absorbed between the two.", "The transition across r²SCAN's least direct gap, at the zone-boundary point k = (0, 0, 0.5), is forbidden or nearly so: its Kane energy 2|p|²/m is under 0.01 eV. The first transition at that point whose mean Kane energy is 1 eV or more lies 2.48 eV higher.", "Some polarisation reaches 1 per μm at 3.78 eV, and at 4.09 eV all of them do, a spread of 0.31 eV. The first polarisation lies at 26° from a and the last along a, 25° apart.", "Up to 11 eV, the mean ε₂, smoothed by 0.1 eV, has peaks of 1.7 at 4.8 eV and 7.1 at 7.2 eV."]}, "run_times": {"this_property": ["HSE06 single point with band energies (8 atoms, 128 k-points, bands at 2 k-points): 7 s on 16 vCPUs (Intel Xeon).", "r²SCAN single point with independent-particle optics (8 atoms, 240 k-points, 120-point k-mesh for the optics, 49 bands, k·p interpolation between the k-points): 29 s on 4 vCPUs (Intel Xeon).", "r²SCAN single point with independent-particle optics (8 atoms, 240 k-points, 1 k-point for the optics, 16 empty bands): 18 s on 4 vCPUs (Intel Xeon).", "Together these used 5.0 vCPU-minutes."]}}